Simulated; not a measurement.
{"defect": "H in place of O", "place": "1.9 Å from the electrode's outer plane at interface 1", "stack": "monoclinic HfO₂(001) between TaC(001) electrodes", "series": ["H in place of O, in a stack of monoclinic HfO₂(001) between TaC(001) electrodes, by its depth", "Impurities in place of O at interface 1, in a stack of monoclinic HfO₂(001) between TaC(001) electrodes, by the element", "H in place of O at the interface, for monoclinic HfO₂ between electrodes, by the electrode"], "model": "The clean cell has 310 atoms and an area of 132 Å², with sides of 11.5 and 11.6 Å. It repeats the electrode and the oxide with no vacuum, so it's a shorted capacitor with two interfaces, whose outer planes of metal are 19.3 Å apart. The electrode is 5 atomic planes of rock-salt TaC(001). It's strained by +1.8% and +0.5% in the plane, to fit the oxide, which has r²SCAN's lattice. The oxide has its exact formula, with no further oxygen for the electrode. From interface 1 to 2, its planes of 10 cations have 13, 17, 20, 20, 20, 18 and 12 O atoms before, between and after them. The electrode has drawn O outwards, so that the oxide's outer layers are rebuilt and have O vacancies of their own. The learned potential PET-MAD annealed its faces from 2200 K, with springs that kept the electrode whole and the layers from mixing. r²SCAN took the lowest of 2 such stacks, tried 14 local disturbances on it (none of the last round lowered it by over 0.06 eV), and relaxed its atoms and period. It is one model, and a real interface has many structures. ", "method": "Plane-wave PAW DFT, with waves that fade out about a cutoff of 510 eV and end at 561, a shifted 2×2×1 k-mesh and 0.2 eV of Gaussian smearing, extrapolated to none. The meta-GGA r²SCAN relaxed all the atoms. The screened hybrid HSE06, the meta-GGA LAK and the GGA PBEsol are single points on its structures. Each functional's last run had a search for lower electronic states, and a free spin unless a note says otherwise. A hybrid gives the oxide the widest gap of these, and is the least suited to the metal. The learned potential PET-MAD relaxed 14 starts at this site. r²SCAN relaxed 3 of the resulting forms. Before r²SCAN's lowest form was chosen, another learned potential relaxed 64 distortions of the best so far, and r²SCAN relaxed 2 of the new forms that it gave. The lattice is the clean stack's. Every formation energy includes r²SCAN's step to a 4×4×1 mesh, which is +0.04 eV. The oxide's band edges are its bulk's in the same functional, lined up by the potential at its inner atoms. The cell is neutral, so any charge on the defect comes from the electrodes, whose Fermi level sets it. Every value is for this cell's 7.5 × 10¹³ defects per cm², with no correction to a lone defect. Inside the oxide that density favours smaller charges, lowers a positive defect's levels and raises a negative one's. No value has vibrations or temperature.", "known_errors": "Against 10 measured barriers for electrons, in stacks with stoichiometric interfaces, HSE06 was 1.34 eV off on average (42% of their size), mostly too low. That failed our check, as it did no better between like cases than predicting no change. Against 8 measured barriers for electrons, in stacks with oxidised interfaces, HSE06 was 0.80 eV off on average (25% of their size), mostly too low. That failed our check, as it did no better between like cases than predicting no change. A defect's shift of the barrier had the measured sign in 9 of 9 cases in HSE06, as a median over sites, though 7 of those medians were under 0.1 eV. No formation energy or size of a shift was checked. Where this model's barriers differ from a real gate's, a defect inside the oxide can take another charge there, and its energy differs by about its charge times that. In r²SCAN, doubling the cell's area (at one k-point) lowered the formation energies of charged defects inside the oxide by 0.07 to 0.21 eV in HfO₂ (four cases, averaging 3.5% of their mean size) and by 0.4 to 0.5 eV in SiO₂ (three, 23%). It moved two in amorphous Al₂O₃ by −0.1 and +0.7 eV, the second of which had rebuilt the small cell's glass, and two at an interface by up to 0.06 eV. A harder search, from other random starts, agreed within 0.02 eV in 22 of 23 sampled cases, and lowered one O vacancy in a glass by 1.4 eV (23%). Both used only PET-MAD. Further starts from another learned potential lowered 5 of 50 cases by over 0.1 eV, by a median of 0.4 eV (19%) and up to 4.8, and the method says whether this case had those. No search annealed, so a lower form can still be missed, above all in a glass.", "notes": ["In r²SCAN Hf142 has left its site, 2.5 Å from the electrode's outer plane at interface 1, for a place 2.1 Å away and 2.4 Å from the electrode's outer plane at interface 1. So the values are of the defect together with that rearrangement."], "conventions": "A formation energy exchanges atoms with H₂ molecules and O₂ molecules. Edges and peaks count from the Fermi level, and the near atoms' places from the defect, with z rising through the oxide from interface 1 to 2. The barrier runs from the Fermi level to the oxide's conduction edge. The bands' shift fades towards a far electrode because the two are shorted. The barrier's shift follows that of the bands back to the nearer interface, and a positive one raises the electrode's effective work function. A peak is one in the density of Kohn–Sham states on the oxide's atoms near the defect, between −5 and +2.8 eV, and isn't a charge transition level. An orbital of both spins that lay wholly on those atoms would count as two states.", "the_site_in_the_clean_stack_in_r²SCAN": [{"atom": "O133", "bonds_angstrom": ["Hf 1.93", "Hf 2.08", "Ta 2.18"], "bader_charge": -1.3}], "formation_energy_eV": {"HSE06": 3.98, "LAK": 4.4, "r²SCAN": 4.28, "PBEsol": 3.89}, "shift_of_that_barrier_eV": {"HSE06": 0.0, "LAK": -0.01, "r²SCAN": -0.01, "PBEsol": -0.01}, "agreement_of_the_functionals": {"formation_energy": "the same sign in all, with a spread of 0.51 eV, or 12% of its mean size", "shift_of_the_barrier": "within 0.02 eV of zero in all, with a spread of 0.01 eV"}, "relaxed_structure": {"r²SCAN": {"bonds_angstrom": {"H311": {"Hf142": 1.99, "Ta123": 2.02, "Hf149": 2.18}}, "new_bonds_between_host_atoms_angstrom": {"C112–Hf142": 2.32, "O138–Hf142": 2.08, "Hf142–O154": 2.2}, "broken_bonds_angstrom": {"C111–Hf142": 3.76, "Hf142–O152": 3.67}, "largest_move_of_a_host_atom_angstrom": {"within 5 Å": 2.09, "beyond": 0.3}, "near_atoms_angstrom": {"H311": [0.0, 0.0, 0.0], "Hf142": [0.15, 1.92, 0.52], "Ta123": [0.47, -0.13, -1.96], "Hf149": [-2.05, -0.62, 0.39], "O152": [0.96, -1.5, 1.57], "C120": [-1.83, -0.54, -1.82], "O154": [-2.03, 1.64, 0.5], "O163": [0.35, 0.94, 2.48], "C112": [0.01, 2.07, -1.79], "O158": [-1.48, -2.55, 0.27], "C105": [0.87, -2.28, -1.83], "C111": [2.64, 0.33, -1.82], "Ta124": [-2.3, 1.6, -1.96], "O157": [1.91, 2.88, 0.56], "Ta110": [-1.38, -2.69, -1.98], "O169": [-2.41, -0.81, 2.74], "Hf173": [0.94, -1.07, 3.49]}}}, "other_minima_without_the_electronic_search": {"r²SCAN": [{"eV_higher": 0.48, "bonded_to": "two Hf and one Ta"}]}, "electrons": {"HSE06": {"those_edges_as_the_layer_of_defects_shifts_them_eV": {"valence": -4.81, "conduction": 0.87}, "peaks_that_it_adds_in_that_gap": [{"eV": -4.5, "state": "filled", "states_on_the_near_atoms": 0.4, "mostly_on": ["O152", "H311", "O163"]}], "bader_electrons_gained_by_the_electrode": 0.46, "bader_charges": {"H311": -0.61, "Hf142": 2.52, "Ta123": 1.99, "Hf149": 2.52}, "their_changes_from_the_clean_stack": {"Hf142": -0.07, "Ta123": -0.07, "Hf149": -0.08}, "spin_on_the_near_atoms_muB": 0.0, "shift_of_the_oxide's_bands_eV_by_distance_from_that_interface": {"5 Å": 0.01, "7 Å": 0.01, "10 Å": 0.02, "13 Å": 0.02, "15 Å": 0.03}}, "LAK": {"those_edges_as_the_layer_of_defects_shifts_them_eV": {"valence": -4.17}, "peaks_that_it_adds_in_that_gap": "none found", "bader_charges": {"H311": -0.65, "Hf142": 2.54, "Ta123": 2.15, "Hf149": 2.54}, "their_changes_from_the_clean_stack": {"Hf142": -0.05, "Ta123": -0.06, "Hf149": -0.08}, "spin_on_the_near_atoms_muB": 0.0, "shift_of_the_oxide's_bands_eV_by_distance_from_that_interface": {"5 Å": 0.0, "7 Å": 0.01, "10 Å": 0.01, "13 Å": 0.02, "15 Å": 0.02}}, "r²SCAN": {"those_edges_as_the_layer_of_defects_shifts_them_eV": {"valence": -4.0}, "peaks_that_it_adds_in_that_gap": "none found", "bader_electrons_gained_by_the_electrode": 0.43, "bader_charges": {"H311": -0.62, "Hf142": 2.48, "Ta123": 1.98, "Hf149": 2.48}, "their_changes_from_the_clean_stack": {"Hf142": -0.06, "Ta123": -0.06, "Hf149": -0.08}, "spin_on_the_near_atoms_muB": 0.0, "shift_of_the_oxide's_bands_eV_by_distance_from_that_interface": {"5 Å": 0.01, "7 Å": 0.01, "10 Å": 0.01, "13 Å": 0.02, "15 Å": 0.02}}, "PBEsol": {"those_edges_as_the_layer_of_defects_shifts_them_eV": {"conduction": 0.46}, "peaks_that_it_adds_in_that_gap": "none found", "bader_electrons_gained_by_the_electrode": 0.42, "bader_charges": {"H311": -0.56, "Hf142": 2.35, "Ta123": 1.82, "Hf149": 2.35}, "their_changes_from_the_clean_stack": {"Hf142": -0.07, "Ta123": -0.07, "Hf149": -0.08}, "spin_on_the_near_atoms_muB": 0.0, "shift_of_the_oxide's_bands_eV_by_distance_from_that_interface": {"5 Å": 0.01, "7 Å": 0.01, "10 Å": 0.01, "13 Å": 0.02, "15 Å": 0.02}}}, "run_times": ["search of the defect's forms with the learned potential PET-MAD (310 atoms): 187 s on 16 vCPUs (Intel Xeon).", "relaxation with r²SCAN, 7 runs (310 atoms): 148 to 862 s each on 32 vCPUs (AMD EPYC, AMD EPYC 9755, Intel Xeon).", "single point with r²SCAN, 4 runs (310 atoms): 524 to 2,407 s each on 32 vCPUs (AMD EPYC, AMD EPYC 9755, Intel Xeon).", "relaxations with a learned potential, and not DFT (310 atoms): 14 s on one shared H100.", "single point with HSE06 (310 atoms): 305 s on one H200.", "single point with HSE06 (310 atoms): 404 s on one H100.", "single point with LAK, 2 runs (310 atoms): 1,358 to 4,116 s each on 32 vCPUs (AMD EPYC, AMD EPYC 9755).", "single point with PBEsol, 2 runs (310 atoms): 994 to 1,332 s each on 32 vCPUs (AMD EPYC, Intel Xeon)."]}